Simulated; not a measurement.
{"formula": "Y2CrTcSi2C", "space_group": "Cm", "property": "magnetic ground state among collinear orders", "method": {"name": "r²SCAN", "program": "dft", "known_error": "On metals of V to Ni other than oxides and halides in our tests, it told rightly whether a magnet has a net moment or is an antiferromagnet in 82 of 96, made strong magnets' net moments 14% too large on average, and gave moments to 13 of 22 that have no magnetic order. Its competing phases and elements may have used any of our builds. Put on one zero, their energies agreed within 0.13 meV per atom in nine of ten, but about one magnetic run in fifty ended in another state."}, "notes": ["The moments are spins alone, and a site's is that within a sphere whose radius is about 0.4 of its atom's shortest bond.", "A label such as Si2 counts that element's sites, in the structure's order.", "r²SCAN puts the magnetic metals Cr, Fe and Co too low in energy beside many of their compounds, so one that has been made can seem unstable, most of all where that element is among its competing phases.", "Plain r²SCAN's moments in the antiferromagnetic metals that we tested were about right where the measured ones are large, but 1 to 2 μB too high where those are about 2 μB or less. Plain r²SCAN also gives moments, small or large, to many metals that have no magnetic order."], "caution": "Some of these results are doubtful; see the notes after them.", "structure": {"cell": {"a": 10.796, "b": 3.883, "c": 6.959, "beta": 126.71}, "sites": [["Y", "2a", 0, 0, 0], ["Y", "2a", 0.1409, 0, 0.5915], ["Cr", "2a", 0.3659, 0, 0.212], ["Tc", "2a", 0.7758, 0, 0.3835], ["Si", "2a", 0.4283, 0, 0.614], ["Si", "2a", 0.7118, 0, 0.9792], ["C", "2a", 0.5668, 0, 0.295]], "relaxed_in": "r²SCAN", "starting_structure": "a calculated one from the Open Quantum Materials Database"}, "values": {"magnetic_order": "antiferromagnetic", "kind_of_order_is_decided_in_this_method": true, "net_moment_μB_per_formula_unit": 0.0, "site_moments_μB": {"Cr": [1.55, -1.55], "Si2": [0.04, -0.04], "C": [0.11, -0.11]}, "list_of_orders": [{"order": "the ground state's order (spins opposed in none of the Cr–Cr pairs at 3.88 Å, none at 5.74 Å, all at 6.03 Å and all at 6.97 Å)", "energy_meV_per_magnetic_atom": -16.3}, {"order": "spins opposed in none of the Cr–Cr pairs at 3.88 Å, half at 5.74 Å, all at 6.03 Å and half at 6.97 Å", "energy_meV_per_magnetic_atom": -12.7}, {"order": "spins opposed in none of the Cr–Cr pairs at 3.88 Å, all at 5.74 Å, all at 6.03 Å and none at 6.97 Å", "energy_meV_per_magnetic_atom": -10.8}, {"order": "spins opposed in none of the Cr–Cr pairs at 3.88 Å, all at 5.74 Å, none at 6.03 Å and all at 6.97 Å", "energy_meV_per_magnetic_atom": -3.9}, {"order": "parallel spins", "energy_meV_per_magnetic_atom": 0}, {"order": "spins opposed in all of the Cr–Cr pairs at 3.88 Å, half at 5.74 Å, half at 6.03 Å and none at 6.97 Å", "energy_meV_per_magnetic_atom": 52}]}, "ground_state": {"method": "r²SCAN", "program": "dft", "energy_above_hull_meV_per_atom": 12}, "notes_on_the_results": {"notes": ["By their coarse meshes of k-points, the list's energies can be several meV off.", "Spins are parallel out to 5.74 Å, and opposed in all of the Cr–Cr pairs at 6.04 Å and in all at 6.96 Å. The spins form alternating (001) layers, 5.6 Å apart.", "This is the lowest state found from 12 collinear starts. The list's distances and energies, per Cr, are from rougher runs with fewer k-points, on the structure relaxed from parallel spins. With the two compared states relaxed and with the full k-points, this state lies 20 meV per Cr below parallel spins. The list leaves out further states, from +62 up."]}}